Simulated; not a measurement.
{"formula": "LaCoRhGe2", "space_group": "I-4m2", "property": "magnetic ground state among collinear orders", "method": {"name": "r²SCAN", "program": "dft", "known_error": "On metals of V to Ni other than oxides and halides in our tests, it told rightly whether a magnet has a net moment or is an antiferromagnet in 82 of 96, made strong magnets' net moments 14% too large on average, and gave moments to 13 of 22 that have no magnetic order. Its competing phases and elements may have used any of our builds. Put on one zero, their energies agreed within 0.13 meV per atom in nine of ten, but about one magnetic run in fifty ended in another state."}, "notes": ["The moments are spins alone, and a site's is that within a sphere whose radius is about 0.4 of its atom's shortest bond.", "r²SCAN puts the magnetic metals Cr, Fe and Co too low in energy beside many of their compounds, so one that has been made can seem unstable, most of all where that element is among its competing phases.", "Plain r²SCAN's moments in the antiferromagnetic metals that we tested were about right where the measured ones are large, but 1 to 2 μB too high where those are about 2 μB or less. Plain r²SCAN also gives moments, small or large, to many metals that have no magnetic order."], "caution": "Some of these results are doubtful; see the notes after them.", "values": {"magnetic_order": "antiferromagnetic", "kind_of_order_is_decided_in_this_method": true, "net_moment_μB_per_formula_unit": 0.0, "site_moments_μB": {"Co": [1.35, -1.35]}, "list_of_orders": [{"order": "the ground state's order (spins opposed in all of the Co–Co pairs at 4.22 Å and half at 5.91 Å)", "energy_meV_per_magnetic_atom": -56}, {"order": "spins opposed in none of the Co–Co pairs at 4.22 Å and all at 5.91 Å", "energy_meV_per_magnetic_atom": -3.8}, {"order": "parallel spins", "energy_meV_per_magnetic_atom": 0}, {"order": "spins opposed in half of the Co–Co pairs at 4.22 Å and half at 5.91 Å", "energy_meV_per_magnetic_atom": 46}]}, "structure": {"cell": {"a": 4.222, "c": 10.215}, "sites": [["La", "2a", 0, 0, 0], ["Co", "2c", 0, 0.5, 0.25], ["Rh", "2d", 0, 0.5, 0.75], ["Ge", "4e", 0, 0, 0.3661]], "relaxed_in": "r²SCAN", "starting_structure": "a calculated one from the Alexandria database"}, "ground_state": {"method": "r²SCAN", "program": "dft", "energy_above_hull_meV_per_atom": 13}, "notes_on_the_results": {"notes": ["By their coarse meshes of k-points, the list's energies can be several meV off.", "Spins are opposed in all of the Co–Co pairs at 4.22 Å and in half at 5.92 Å. The spins form alternating (110) layers, 3.0 Å apart.", "This is the lowest state found from five collinear starts. The list's distances and energies, per Co, are from rougher runs with fewer k-points, on the structure relaxed from parallel spins. With the two compared states relaxed and with the full k-points, this state lies 49 meV per Co below parallel spins. The list leaves out the state without moments, which lies at +151."]}}